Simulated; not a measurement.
{"formula": "LaY2ScSe4", "space_group": "P2/m", "property": "electric field gradients and quadrupole couplings", "method": {"name": "r²SCAN", "program": "dft", "known_error": "In our tests on 74 crystals, 83 quadrupole couplings of various elements lay typically 10% from the measured ones, and within 25% four times in five, though small ones can be far off."}, "notes": ["The gradients are for atoms at rest. Vzz is the tensor's principal value of largest size. A coupling is the size of eQVzz/h, for the isotope's tabulated quadrupole moment Q (Stone, IAEA, INDC(NDS)-0833, 2021). A site's number counts its element's sites in the structure's order."], "caution": "Some of these results are doubtful; see the notes after them.", "values": {"sites": {"La": {"Vzz_1e21_V_per_m2": -1.33, "asymmetry": 0.39, "isotope": "139La", "quadrupole_coupling_size_MHz": 6.62, "highest_NQR_line_MHz": 1.4}, "Y1": {"Vzz_1e21_V_per_m2": -0.36, "asymmetry": 0.77}, "Y2": {"Vzz_1e21_V_per_m2": 0.42, "asymmetry": 0.35}, "Sc": {"Vzz_1e21_V_per_m2": -0.21, "asymmetry": 0.34, "Vzz_axis": "at 18° to its shortest bond (to Se)", "isotope": "45Sc", "quadrupole_coupling_size_MHz": 1.1, "highest_NQR_line_MHz": 0.233}, "Se1": {"Vzz_1e21_V_per_m2": -6.31, "asymmetry": 0.08}, "Se2": {"Vzz_1e21_V_per_m2": 6.18, "asymmetry": 0.06}}}, "structure": {"cell": {"a": 7.078, "b": 4.079, "c": 7.124, "beta": 109.23}, "sites": [["La", "1a", 0, 0, 0], ["Y", "1e", 0.5, 0.5, 0], ["Y", "1g", 0.5, 0, 0.5], ["Sc", "1f", 0, 0.5, 0.5], ["Se", "2m", 0.2462, 0, 0.7344], ["Se", "2n", 0.2575, 0.5, 0.2672]], "relaxed_in": "r²SCAN", "starting_structure": "a calculated one from the Alexandria database"}, "ground_state": {"method": "r²SCAN", "program": "dft", "energy_above_hull_meV_per_atom": 52, "magnetic_order": "none"}, "notes_on_the_results": {"notes": ["At Sc, a coarser mesh of k-points changes the gradient by 5%.", "At La, Y1, Y2, Se1 and Se2, a coarser mesh of k-points may change the gradient by up to a quarter, or by 0.04 × 10²¹ V/m² where it is small."]}, "run_times": {"this_property": ["r²SCAN single point with electric field gradients, 2 runs (8 atoms): 23 s (960 k-points) and 38 s (1,920 k-points) on 16 vCPUs (AMD EPYC)."]}}